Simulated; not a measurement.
{"material": "amorphous SiO₂/largely crystalline HfO₂ with an oxide layer of In, at 10.9×10¹⁴ cations/cm²", "family": "thinner and thicker dipole layers between amorphous silica and largely crystalline hafnia", "design": {"dopant": "In", "codopant": null, "share": 50, "cations": 12}, "added_cations_1e14_per_cm2": {"In": 10.88}, "method": "Learned potentials made this structure. NEP89 quenched the two films, and PET-MAD relaxed them, and then, with every mass set to 25 u, melted the middle of the stack at 5000 K, held it at 3200 K for 4.5 ps, cooled it to 1400 K in 9 ps and then to 100 K, and relaxed it. r²SCAN at 500 eV (PAW, Γ point, dipole correction) then relaxed it for up to 12 steps, towards 0.12 eV/Å. Atoms tagged 0 stayed where the potentials put them, and those tagged 2 moved as one body. The undoped stacks' and crystalline oxides' values were calculated beforehand in the DFT code, with the same PAW files. A threshold shift is the vacuum step of a blank, which is the same stack with a layer of HfO₂, less this stack's. The blank's layer has as many cations as this one. What HSE06 adds to the blank is taken from a blank with eight. No cell was tested for whether bonds still join the silica to the hafnia.", "check_against_measurements": "At this dose the method failed its check. With La, Al and Y, mean shifts from the blank were 0.37 V off, where predicting no shift gives 0.29, though the three came out in the measured order. From the stack with no layer, which wasn't the check's zero, they were 0.20 V off. The measured values were interpolated or scaled from other doses, and the other elements and quantities are unchecked at this one. No measured shift was compared for In.", "limits": "There is no silicon channel, gate metal or fixed charge, and the layer was put at the interface by hand. The potentials have no explicit long-range electrostatics. PET-MAD's energies favour large dipoles more than r²SCAN's do, so it probably exaggerates differences between layers. The slab's free faces can set its gap. The melt's height is fixed by an assumed volume for each oxide, which the added thickness mostly repeats.", "note": "This is one small glass. Its step scatters from glass to glass by 0.6 to 1.2 V, depending on the layer, so only the mean of many is a prediction. A state's shares are as the DFT code divides it among the atoms, and another division would give other shares.", "zero_of_the_shifts": "The blank only adds HfO₂ to HfO₂, which should shift nothing, yet its vacuum step lies 0.41 ± 0.05 V from that of the stack with no layer, for an unknown cause. So the zero of these shifts is unsure by about that much, and those from the blank were mostly more negative than the measured ones. This layer's mean shift is negative from the blank and positive from the stack with no layer, so the calculation doesn't show which way it moves a threshold.", "threshold_shift_of_all_cells_V": {"mean": -0.212, "standard_error": 0.07, "cells": 126, "mean_from_the_stack_with_no_layer": 0.197}, "r2SCAN": {"vacuum_step_hafnia_less_silica_eV": -0.849, "slab_gap_eV": 2.438, "highest_filled_state_shares": {"O": 0.94, "Si": 0.0, "Hf": 0.05, "In": 0.0}, "lowest_empty_state_shares": {"O": 0.56, "Si": 0.06, "Hf": 0.01, "In": 0.37}, "threshold_shift_V": -0.248, "largest_force_left_eV_per_angstrom": 0.095, "dopants": {"In": {"effective_coordination_number": 4.52, "oxygen_bond_angstrom": 2.106, "share_of_its_oxygens_on_Si": 0.63, "share_of_its_oxygens_on_Hf": 0.34}}, "Si_O_Si_bridges": 35, "oxygens_on_one_Si": 26, "O_O_bonds": 0}, "structure_from_the_learned_potentials": {"cell_angstrom": [10.5, 10.5, 31.0], "elements": "O O Si O Si Si Si O O O O Si O O O O O O O Si O Si O Si O Si Si O O Si O Si O O O O O Si O O Si O Si Si O O Si O O O O Si Si O O O Si O Si O O O O O O O O Si O Si Si O O O O O Hf O O Hf Hf Hf O O Hf O O O O O Hf O O Hf Hf Hf Hf O O O O O Hf O Hf O O O Hf O O O O O O O Hf Hf Hf Hf Hf O Hf Hf O O O O O O Hf O O Hf O O O Hf O O Hf O O O O O O In O In O In In O O O In In O In In O O In O O In In O O O O In O", "tags": "101011100100100101101010100100100100001110111010000001001110011101100010112121111111211222211212121111211221211222221111112121111111211112211111111111111111111111111111111111", "positions_angstrom": [[3.78, 1.127, 10.181], [4.858, 1.587, 7.879], [5.196, 7.164, 9.647], [4.294, 5.002, 6.958], [7.66, 1.891, 12.229], [3.155, 0.831, 11.724], [1.287, 0.001, 15.344], [9.667, 4.363, 6.362], [8.791, 8.791, 8.505], [9.166, 1.649, 12.925], [9.619, 6.216, 8.025], [8.195, 3.984, 6.983], [8.758, 3.922, 14.911], [8.882, 0.385, 5.411], [7.023, 5.058, 6.627], [7.884, 2.395, 10.708], [2.601, 3.229, 6.146], [3.796, 1.927, 12.663], [7.497, 4.873, 11.061], [2.325, 1.642, 6.247], [2.516, 5.168, 11.352], [7.65, 1.052, 6.257], [3.88, 9.849, 11.989], [9.894, 7.629, 8.762], [1.559, 1.521, 14.826], [5.708, 5.776, 7.214], [1.197, 8.036, 6.486], [2.266, 6.424, 19.167], [0.794, 8.129, 8.083], [0.125, 5.529, 6.932], [6.126, 8.471, 9.818], [8.999, 10.402, 8.511], [2.305, 1.253, 7.85], [3.728, 6.259, 13.505], [0.942, 1.291, 5.504], [7.701, 0.554, 7.809], [5.988, 5.991, 8.802], [3.509, 1.893, 8.757], [8.841, 7.939, 15.084], [4.757, 8.277, 14.963], [3.891, 5.629, 11.983], [0.524, 9.231, 5.633], [8.943, 9.349, 14.304], [5.014, 2.664, 16.434], [2.407, 9.482, 14.841], [8.339, 3.732, 8.58], [0.388, 2.882, 18.305], [3.242, 3.494, 8.766], [4.696, 9.592, 7.323], [5.389, 7.23, 6.553], [7.774, 2.646, 6.204], [4.857, 0.524, 6.622], [4.173, 8.086, 7.23], [10.003, 4.01, 10.58], [3.883, 7.493, 8.724], [3.593, 0.827, 5.638], [8.459, 3.822, 10.197], [5.055, 1.422, 15.406], [10.379, 7.697, 12.011], [1.544, 5.079, 7.592], [6.196, 0.616, 5.723], [6.808, 0.544, 12.113], [1.579, 0.819, 11.704], [10.056, 7.521, 10.414], [0.556, 6.672, 5.865], [9.232, 0.288, 10.022], [4.616, 6.812, 11.117], [10.387, 0.167, 5.991], [2.803, 8.039, 6.37], [2.924, 4.26, 7.361], [6.566, 4.559, 12.381], [10.269, 0.291, 7.601], [5.041, 2.699, 22.245], [8.444, 0.942, 22.773], [6.06, 4.429, 23.766], [4.439, 3.922, 15.464], [1.786, 6.176, 24.742], [5.012, 6.183, 22.228], [10.0, 2.417, 17.008], [1.528, 6.081, 21.047], [8.207, 7.544, 17.179], [3.449, 0.771, 18.811], [5.543, 0.974, 19.395], [8.436, 8.014, 22.78], [9.471, 0.927, 24.52], [0.508, 0.981, 21.463], [0.416, 4.338, 21.461], [6.059, 0.929, 23.773], [8.257, 2.677, 24.867], [3.115, 7.927, 24.704], [6.948, 6.182, 23.147], [1.847, 7.021, 16.363], [9.471, 5.863, 16.767], [1.786, 9.673, 24.746], [4.045, 7.933, 22.841], [6.949, 2.678, 23.148], [4.338, 6.476, 19.326], [8.255, 6.171, 24.863], [7.784, 6.102, 21.262], [10.05, 6.159, 19.881], [1.183, 3.852, 13.804], [10.002, 9.57, 20.321], [9.473, 4.428, 24.507], [5.248, 4.694, 19.564], [9.009, 0.898, 20.763], [3.111, 0.925, 24.693], [0.034, 2.669, 23.804], [6.439, 3.028, 17.175], [6.949, 9.679, 23.151], [8.478, 4.256, 22.757], [2.533, 6.123, 22.914], [8.254, 9.673, 24.873], [0.033, 6.175, 23.807], [0.033, 9.673, 23.815], [6.058, 7.929, 23.774], [0.746, 4.422, 25.58], [4.012, 4.434, 22.803], [4.067, 0.948, 22.829], [6.536, 9.619, 19.149], [8.974, 4.471, 20.713], [6.209, 3.036, 19.313], [9.405, 8.962, 12.67], [9.471, 7.927, 24.516], [9.008, 7.769, 20.801], [3.113, 4.429, 24.692], [2.999, 7.834, 21.105], [3.17, 1.108, 20.874], [2.544, 9.748, 22.884], [7.526, 2.635, 20.978], [7.879, 7.897, 19.119], [0.702, 6.377, 17.765], [4.996, 9.69, 22.334], [0.746, 0.927, 25.589], [1.59, 2.655, 21.009], [5.277, 8.186, 19.619], [7.925, 4.157, 18.957], [4.069, 2.415, 17.724], [1.785, 2.674, 24.74], [0.744, 7.922, 25.587], [4.326, 9.946, 17.497], [1.478, 9.496, 21.131], [1.69, 2.059, 18.904], [7.483, 9.774, 21.068], [2.542, 2.641, 22.878], [10.086, 8.161, 17.69], [6.946, 3.107, 13.013], [10.256, 10.222, 14.79], [8.604, 5.94, 14.471], [0.836, 4.383, 18.075], [10.244, 2.571, 14.732], [4.978, 4.432, 12.044], [0.686, 4.706, 12.016], [8.292, 4.094, 16.932], [8.456, 0.45, 18.848], [2.925, 4.413, 21.02], [7.613, 10.173, 14.471], [3.294, 8.38, 16.686], [5.666, 10.068, 10.862], [1.99, 9.788, 19.256], [5.846, 10.031, 15.606], [3.047, 2.949, 14.192], [1.352, 0.006, 16.934], [9.958, 6.316, 12.792], [10.193, 0.298, 11.718], [6.986, 9.184, 17.13], [6.729, 5.728, 13.504], [10.382, 10.105, 18.274], [3.177, 8.311, 13.336], [1.379, 8.141, 12.269], [7.075, 6.034, 16.205], [4.477, 6.653, 17.354], [0.479, 7.762, 21.615], [5.171, 6.108, 15.312], [10.012, 2.7, 19.746]]}, "structure_after_r2SCAN": {"cell_angstrom": [10.5, 10.5, 31.0], "elements": "O O Si O Si Si Si O O O O Si O O O O O O O Si O Si O Si O Si Si O O Si O Si O O O O O Si O O Si O Si Si O O Si O O O O Si Si O O O Si O Si O O O O O O O O Si O Si Si O O O O O Hf O O Hf Hf Hf O O Hf O O O O O Hf O O Hf Hf Hf Hf O O O O O Hf O Hf O O O Hf O O O O O O O Hf Hf Hf Hf Hf O Hf Hf O O O O O O Hf O O Hf O O O Hf O O Hf O O O O O O In O In O In In O O O In In O In In O O In O O In In O O O O In O", "tags": "101011100100100101101010100100100100001110111010000001001110011101100010112121111111211222211212121111211221211222221111112121111111211112211111111111111111111111111111111111", "positions_angstrom": [[3.798, 1.079, 10.138], [4.858, 1.587, 7.879], [5.199, 7.164, 9.641], [4.294, 5.002, 6.958], [7.595, 1.816, 12.162], [3.12, 0.784, 11.666], [1.253, -0.11, 15.145], [9.667, 4.363, 6.362], [8.791, 8.791, 8.505], [9.108, 1.581, 12.834], [9.619, 6.216, 8.025], [8.195, 3.984, 6.983], [8.724, 3.814, 14.692], [8.882, 0.385, 5.411], [7.023, 5.058, 6.627], [7.774, 2.34, 10.638], [2.601, 3.229, 6.146], [3.766, 1.908, 12.56], [7.515, 4.823, 11.038], [2.325, 1.642, 6.247], [2.49, 5.175, 11.183], [7.65, 1.052, 6.257], [3.84, 9.805, 11.908], [9.894, 7.629, 8.762], [1.522, 1.403, 14.619], [5.708, 5.776, 7.214], [1.197, 8.036, 6.486], [2.22, 6.223, 18.902], [0.794, 8.129, 8.083], [0.125, 5.529, 6.932], [6.138, 8.459, 9.796], [8.999, 10.402, 8.511], [2.305, 1.253, 7.85], [3.659, 6.11, 13.403], [0.942, 1.291, 5.504], [7.701, 0.554, 7.809], [5.988, 5.991, 8.802], [3.509, 1.893, 8.757], [8.759, 7.838, 14.921], [4.735, 8.167, 14.773], [3.865, 5.561, 11.868], [0.524, 9.231, 5.633], [8.869, 9.26, 14.178], [4.999, 2.57, 16.268], [2.382, 9.382, 14.665], [8.339, 3.732, 8.58], [0.386, 2.687, 18.04], [3.242, 3.494, 8.766], [4.696, 9.592, 7.323], [5.389, 7.23, 6.553], [7.774, 2.646, 6.204], [4.857, 0.524, 6.622], [4.173, 8.086, 7.23], [9.983, 3.853, 10.603], [3.883, 7.493, 8.724], [3.593, 0.827, 5.638], [8.444, 3.745, 10.189], [4.94, 1.344, 15.226], [10.348, 7.637, 11.963], [1.544, 5.079, 7.592], [6.196, 0.616, 5.723], [6.763, 0.457, 12.058], [1.547, 0.816, 11.58], [10.043, 7.452, 10.377], [0.556, 6.672, 5.865], [9.229, 0.311, 10.009], [4.598, 6.815, 11.104], [10.387, 0.167, 5.991], [2.803, 8.039, 6.37], [2.924, 4.26, 7.361], [6.51, 4.48, 12.288], [10.269, 0.291, 7.601], [5.06, 2.483, 21.954], [8.466, 0.752, 22.509], [6.079, 4.213, 23.494], [4.412, 3.856, 15.37], [1.804, 5.96, 24.471], [5.044, 5.965, 21.944], [9.959, 2.224, 16.766], [1.526, 5.858, 20.791], [8.173, 7.39, 16.984], [3.468, 0.613, 18.582], [5.55, 0.792, 19.16], [8.457, 7.814, 22.508], [9.489, 0.711, 24.249], [0.522, 0.792, 21.197], [0.422, 4.109, 21.216], [6.077, 0.713, 23.501], [8.275, 2.461, 24.596], [3.134, 7.711, 24.432], [6.967, 5.966, 22.876], [1.841, 6.853, 16.062], [9.445, 5.708, 16.527], [1.804, 9.457, 24.474], [4.077, 7.715, 22.588], [6.968, 2.462, 22.876], [4.308, 6.365, 19.18], [8.273, 5.955, 24.591], [7.812, 5.913, 21.003], [10.069, 5.94, 19.645], [1.195, 3.797, 13.716], [10.048, 9.382, 20.074], [9.491, 4.212, 24.236], [5.266, 4.576, 19.322], [9.027, 0.727, 20.512], [3.13, 0.709, 24.422], [0.052, 2.453, 23.533], [6.462, 2.845, 16.951], [6.967, 9.463, 22.879], [8.48, 4.053, 22.491], [2.562, 5.918, 22.646], [8.273, 9.457, 24.602], [0.052, 5.959, 23.535], [0.051, 9.457, 23.544], [6.077, 7.713, 23.503], [0.764, 4.206, 25.309], [4.037, 4.222, 22.542], [4.097, 0.726, 22.574], [6.571, 9.474, 18.941], [8.975, 4.276, 20.463], [6.165, 2.888, 19.085], [9.316, 8.867, 12.557], [9.489, 7.711, 24.245], [9.069, 7.565, 20.555], [3.132, 4.213, 24.421], [3.098, 7.554, 20.784], [3.163, 0.852, 20.629], [2.581, 9.496, 22.608], [7.533, 2.436, 20.72], [7.916, 7.747, 18.914], [0.723, 6.184, 17.476], [5.023, 9.472, 22.064], [0.764, 0.711, 25.318], [1.612, 2.467, 20.763], [5.312, 8.055, 19.377], [7.905, 3.978, 18.734], [4.122, 2.337, 17.615], [1.803, 2.458, 24.469], [0.763, 7.706, 25.316], [4.299, 9.856, 17.201], [1.534, 9.319, 20.84], [1.696, 1.87, 18.649], [7.516, 9.616, 20.831], [2.576, 2.429, 22.609], [10.103, 7.965, 17.453], [6.853, 3.027, 12.934], [10.222, 10.098, 14.605], [8.547, 5.828, 14.32], [0.837, 4.175, 17.743], [10.23, 2.489, 14.562], [4.954, 4.37, 11.839], [0.712, 4.666, 11.937], [8.268, 3.944, 16.716], [8.473, 0.257, 18.606], [2.938, 4.21, 20.745], [7.572, 10.12, 14.38], [3.21, 8.27, 16.519], [5.597, 10.099, 10.742], [2.072, 9.542, 18.962], [5.769, 9.938, 15.452], [3.026, 2.862, 14.132], [1.316, -0.1, 16.733], [9.966, 6.243, 12.72], [10.19, 0.202, 11.708], [6.957, 9.02, 16.926], [6.64, 5.651, 13.406], [10.358, 9.904, 18.03], [3.186, 8.196, 13.191], [1.33, 8.148, 12.2], [7.021, 5.895, 16.076], [4.405, 6.579, 17.192], [0.55, 7.58, 21.351], [5.107, 6.015, 15.206], [10.016, 2.519, 19.471]]}, "run_times": ["melt and quench of 2 cells with the learned potential PET-MAD, 64 runs (174 atoms): 3,226 to 5,689 s each on 4 vCPUs (AMD EPYC, Intel Xeon).", "r²SCAN relaxation, 127 runs (174 atoms): 132 to 1,174 s each on 16 vCPUs (AMD EPYC, Intel Xeon).", "HSE06 single point, 4 runs (174 atoms): 539 to 1,012 s each on 16 vCPUs (AMD EPYC, Intel Xeon)."]}